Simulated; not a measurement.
{"formula": "Gd3AlCrS7", "space_group": "P1", "property": "Mössbauer parameters", "of": {"nucleus": "155Gd"}, "method": {"name": "r²SCAN", "program": "dft", "known_error": "In our tests its isomer shifts missed 17 measured ones by 0.02 mm/s on average, of a range of 0.7."}, "notes": ["The parameters are for atoms at rest. Velocities are for the γ ray of 86.5 keV. The coupling is eQVzz, for the ground level's tabulated quadrupole moment Q of +1270 mb (Stone, IAEA, INDC(NDS)-0833, 2021). A site's number counts its element's sites in the structure's order.", "The isomer shift is against a source in SmPd₃, from the density at the nucleus by a straight line that is fitted to the measured shifts of 17 sites. Thirteen of those sites are in closely related silicides, and none is in an oxide. In our tests on three metals, Vzz was 0.4 to 1.6 times the measured one.", "Spin–orbit coupling is left out, which can move the gradients at and beside Gd. In our tests it moved some heavy elements' by next to nothing, and Bi's in Bi₂Se₃ by over half.", "The gradients are those of the magnetic state, whose order, uneven filling of the orbitals or slight distortion can give a site a gradient or an asymmetry that the structure's symmetry forbids.", "Where the asymmetry is near 1, the signs and Vzz's axis say little.", "The remaining notes are on the crystal's structure and ground state.", "r²SCAN can choose the wrong magnetic order, or give one to a crystal that really has none.", "r²SCAN puts the magnetic metals Cr, Fe and Co too low in energy beside many of their compounds, so this crystal's energy above the hull may be too high."], "caution": "The crystal's structure or ground state is in some doubt; see the notes after the results.", "structure": {"cell": {"a": 6.152, "b": 9.715, "c": 9.724, "alpha": 119.65, "beta": 90.39, "gamma": 90.67}, "sites": [["Gd", "1a", 0, 0, 0], ["Gd", "1a", 0.0016, 0.3937, 0.9198], ["Gd", "1a", 0.0043, 0.467, 0.3915], ["Gd", "1a", 0.4991, 0.8487, 0.6201], ["Gd", "1a", 0.5025, 0.7726, 0.1497], ["Gd", "1a", 0.5049, 0.2437, 0.5439], ["Al", "1a", 0.4249, 0.2885, 0.1029], ["Al", "1a", 0.9251, 0.9563, 0.4381], ["Cr", "1a", 0.3257, 0.6232, 0.7759], ["Cr", "1a", 0.8252, 0.6262, 0.774], ["S", "1a", 0.06, 0.7206, 0.012], ["S", "1a", 0.0844, 0.7536, 0.6733], ["S", "1a", 0.102, 0.3841, 0.6348], ["S", "1a", 0.2696, 0.1433, 0.8634], ["S", "1a", 0.2734, 0.1956, 0.2507], ["S", "1a", 0.2749, 0.5281, 0.197], ["S", "1a", 0.2873, 0.9531, 0.4358], ["S", "1a", 0.5611, 0.8621, 0.9115], ["S", "1a", 0.5828, 0.4864, 0.8681], ["S", "1a", 0.602, 0.5213, 0.5353], ["S", "1a", 0.7698, 0.7171, 0.3478], ["S", "1a", 0.7734, 0.0522, 0.2929], ["S", "1a", 0.7751, 0.1006, 0.6777], ["S", "1a", 0.7872, 0.2871, 0.1024]], "relaxed_in": "r²SCAN", "starting_structure": "a calculated one from the Open Quantum Materials Database"}, "values": {"sites": {"Gd1": {"isomer_shift_mm_per_s": 0.6, "quadrupole_coupling_mm_per_s": -4.97, "Vzz_1e21_V_per_m2": -11.3, "asymmetry": 0.58, "Vzz_axis": "at 51° to its shortest bond (to S)"}, "Gd2": {"isomer_shift_mm_per_s": 0.58, "quadrupole_coupling_mm_per_s": -4.71, "Vzz_1e21_V_per_m2": -10.7, "asymmetry": 0.59, "Vzz_axis": "at 44° to its shortest bond (to S)"}, "Gd3": {"isomer_shift_mm_per_s": 0.58, "quadrupole_coupling_mm_per_s": -5.7, "Vzz_1e21_V_per_m2": -12.9, "asymmetry": 0.35, "Vzz_axis": "at 40° to its shortest bond (to S)"}, "Gd4": {"isomer_shift_mm_per_s": 0.59, "quadrupole_coupling_mm_per_s": -5.58, "Vzz_1e21_V_per_m2": -12.7, "asymmetry": 0.42, "Vzz_axis": "at 45° to its shortest bond (to S)"}, "Gd5": {"isomer_shift_mm_per_s": 0.6, "quadrupole_coupling_mm_per_s": -4.44, "Vzz_1e21_V_per_m2": -10.1, "asymmetry": 0.86, "Vzz_axis": "at 44° to its shortest bond (to S)"}, "Gd6": {"isomer_shift_mm_per_s": 0.57, "quadrupole_coupling_mm_per_s": -5.26, "Vzz_1e21_V_per_m2": -12.0, "asymmetry": 0.14, "Vzz_axis": "at 43° to its shortest bond (to S)"}}, "mean_isomer_shift_mm_per_s": 0.59}, "ground_state": {"method": "r²SCAN", "program": "dft", "energy_above_hull_meV_per_atom": 4, "magnetic_order": "ferrimagnetic", "kind_of_order_is_decided_in_this_method": false}, "notes_on_the_results": {"notes": ["No hyperfine field is given, since in our tests at Eu and Gd its contact part was 3 to 8 times the whole measured field.", "The remaining notes are on the crystal's structure and ground state.", "The crystal's relaxation began in space group P6_3 with 24 atoms in the primitive cell, and didn't keep that symmetry.", "The magnetic order is undecided, since the runs disagree on how the lowest states rank.", "Against the structure on which the magnetic orders were first compared, the lowest one's relaxation strains the crystal by up to 1.2% and shifts atoms by up to 0.14 Å.", "Without a U, the gap in r²SCAN of a compound with moments on an open d shell can be several times too narrow."]}, "run_times": {"this_property": ["r²SCAN single point with electric field gradients (24 atoms, 288 k-points, spin-polarised): 22 min on 16 vCPUs (AMD EPYC)."]}}